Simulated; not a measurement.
{"property": "migration barrier of a dopant or an impurity", "host": "InP", "host_structure": "zinc-blende", "guest": "W", "defect": "interstitial W", "charge": 1, "unpaired_electrons": 1, "choice_of_charge": "A rough first look in r²SCAN tried the charges +4, +3, +2, +1 and 0. This one was taken as the lowest of those over part of the gap. It needn't be the stable one at a given Fermi level.", "definition": "The highest point of the lowest path that was found on which the guest can travel without end in at least one direction, counted from the defect's lowest form (a form is a relaxed local minimum), at a fixed charge and spin. As for diffusion in equilibrium, the path needn't pass through that form, though a guest that starts there has to get out of it first. The guest may take a host atom's site while that atom stays beside it (within 3.3 Å for the lowest form, unless the path has a lower one, and about 4.7 Å on the way, or 0.3 Å more in the larger cell). It leaves out the energy to form the defect, and any trapping at others.", "method": "Plane-wave PAW DFT in our DFT code, on the host's r²SCAN lattice, with the supercell fixed and all atoms free. Forms were relaxed from many starts and joined by climbing-image elastic bands, in r²SCAN at 420 eV, in 64 sites with 2×2×2 k-points. The search then went on from its low forms and hops in 216 sites with one mean-value k-point. In all it took 214 relaxations and 123 bands in r²SCAN. r²SCAN's barrier is from single points on the deciding structures, at 520 eV with 2×2×2 k-points. HSE06's adds to each of those the change from r²SCAN to HSE06 in the 64-site cell, where both relaxed the forms and the bands. HSE06 had no search of its own. The number of unpaired electrons was held, and a path on which it changes could be lower. A charged cell has a uniform background, and no correction, which would nearly cancel in a barrier. There is no zero-point, thermal, spin–orbit or added dispersion term.", "known_errors": "Against measured barriers of interstitials, r²SCAN missed 13 in covalent semiconductors, mostly silicon, by 0.11 eV on average (at worst 0.75 too low); 5 of H, Li and He in TiO₂, SnO₂ and In₂O₃ by 0.42 eV on average (at worst 1.15 too low); and 10 loosely measured ones, most in nitrides, by 0.43 eV on average (at worst 1.15 too low). HSE06 did about as well. None was of a halogen or in HfO₂, ZrO₂ or Al₂O₃, and a measured barrier can include trapping or be along a harder direction. The search can miss a lower form or path. A second one, with other random starts and twice the effort, moved 3 of 97 barriers by over 0.1 eV. VASP, on the same structures, came within 0.02 eV of 18 r²SCAN barriers of closed-shell defects in hosts with a gap, on average, and 0.11 at worst.", "doubts": ["Some of these results are doubtful; see the notes after them."], "migration_barrier_eV": {"r2SCAN": 1.17, "HSE06": 1.11}, "r2SCAN_barrier_is_for_travel": "in all three dimensions", "directions": {"about": "These are r²SCAN's as relaxed, and those by extent count from form A. Directions and planes are in the conventional cell, and stand for their equivalents, which together may span more dimensions than one path does. All but the lowest had a lighter search, and so are upper bounds.", "r2SCAN_barriers_by_extent_of_travel_eV": {"in all three dimensions": 1.16}, "if_it_never_rests_on_a_host_site": {"r2SCAN_barrier_eV": 0.71, "from_a_form_whose_r2SCAN_energy_is_eV": 0.45, "which_is": "W between the sites. Nearest to the guest are 1 P at 2.23 Å, 1 P at 2.59 Å and 1 In at 2.67 Å."}}, "path": {"about": "Structures and energies here are r²SCAN's as relaxed, before the final single points, and energies count from form A. A letter stands for all of a form's copies by symmetry, and a hop may be taken either way. Up to five of the lowest forms are listed, with those on the path. Other atoms than those named may lie well off their sites.", "forms": {"A": {"r2SCAN_energy_eV": 0.0, "is": "W on a site of In, with a displaced In atom 2.7 Å from it. Nearest to the guest are 4 P at 2.40 to 2.43 Å and 1 In at 2.70 Å."}, "B": {"r2SCAN_energy_eV": 0.45, "is": "W between the sites. Nearest to the guest are 1 P at 2.23 Å, 1 P at 2.59 Å and 1 In at 2.67 Å."}, "C": {"r2SCAN_energy_eV": 0.45, "is": "W between the sites. Nearest to the guest are 3 P at 2.33 to 2.45 Å and 2 In at 2.71 Å."}, "D": {"r2SCAN_energy_eV": 0.48, "is": "W on a site of In, with a displaced In atom 2.8 Å from it. Nearest to the guest are 4 P at 2.35 to 2.44 Å and 1 In at 2.82 Å."}, "E": {"r2SCAN_energy_eV": 0.57, "is": "W between the sites. Nearest to the guest are 3 P at 2.68 to 2.69 Å, 4 In at 2.80 to 2.92 Å and 3 P at 2.98 Å."}, "F": {"r2SCAN_energy_eV": 0.59, "is": "W between the sites. Nearest to the guest are 3 P at 2.44 to 2.45 Å and 1 In at 2.54 Å."}}, "hops": [{"hop": 1, "between": ["B", "C"], "largest_moves": "W by 0.5 Å and P by 0.4 Å", "r2SCAN_energies_along_it_eV": [0.45, 0.46, 0.49, 0.46, 0.44]}, {"hop": 2, "between": ["F", "C"], "largest_moves": "W by 1.8 Å", "r2SCAN_energies_along_it_eV": [0.59, 0.72, 1.16, 0.63, 0.49, 0.49, 0.46, 0.45], "is_the_highest": true, "its_moments_or_occupations_change_on_the_way": true}], "a_sequence_of_hops_that_repeats": [1, 2, 2, 1], "at_the_highest_saddle": "Nearest to the guest are 2 P at 2.40 Å, 1 In at 2.61 Å and 1 P at 2.71 Å.", "r2SCAN_top_of_the_lowest_path_found_that_passes_through_A_as_relaxed_eV": 1.41}, "other_spins_with_energies_over_this_lowest_form": [{"unpaired_electrons": 5, "lowest_form_eV": {"r2SCAN_in_the_smaller_cell": 0.21}, "top_of_its_path_eV": {"r2SCAN_in_the_smaller_cell": 1.25}}, {"unpaired_electrons": 3, "lowest_form_eV": {"r2SCAN": 0.26, "HSE06": 0.06}, "top_of_its_path_eV": {"r2SCAN": 0.95, "HSE06": 0.78}}], "r2SCAN_as_relaxed_by_sites_in_the_supercell_eV": {"64": 1.18, "216": 1.16, "64, for the larger cell's form and saddle": 1.18}, "structures": {"about": "The cells are the host's r²SCAN ones. The atoms are those within 4.5 Å of the guest, in Å from it, as r²SCAN relaxed them. The saddle needn't lie beside the lowest form.", "space_group": "F-43m (216)", "conventional_cell_ang": [[5.907, 0.0, 0.0], [0.0, 5.907, 0.0], [0.0, 0.0, 5.907]], "supercell_ang": [[0.0, -17.722, 0.0], [-17.722, 0.0, 0.0], [0.0, 0.0, -17.722]], "lowest_form": ["W 0.00 0.00 0.00", "P -1.47 1.34 1.35", "P 1.34 -1.47 1.35", "P 1.36 1.37 -1.45", "P -1.40 -1.40 -1.40", "In 1.57 1.57 1.54", "In 2.88 -0.05 -3.01", "In -0.05 2.88 -3.01", "In -3.02 2.87 -0.07", "In 2.88 -3.02 -0.07", "In -3.02 -0.07 2.88", "In -0.06 -3.02 2.88", "In -0.06 -2.96 -2.96", "In -2.96 -0.06 -2.96", "In -2.97 -2.97 -0.05", "In -0.44 3.05 3.05", "In 3.06 -0.44 3.06", "In 3.08 3.08 -0.42"], "highest_saddle": ["W 0.00 0.00 0.00", "P 0.04 0.89 2.22", "P 0.04 -2.23 -0.89", "In 2.16 -1.04 1.03", "P -2.55 0.66 -0.67", "In -1.38 2.54 0.84", "In -1.38 -0.86 -2.54", "P 3.18 0.67 -0.68", "In 1.59 2.10 -2.11", "P 0.20 0.72 -3.76", "P 0.20 3.76 -0.73", "In -1.32 -0.73 3.70", "In -1.32 -3.72 0.72", "P -2.75 -2.25 2.23", "In -4.19 -0.76 0.75"]}, "notes_on_the_results": {"doubts": ["The search reached its limit of time before it had tried every likely hop, so a lower path is likelier than usual.", "If the spin changes on the way, to 3 unpaired electrons, the barrier in r²SCAN could be as low as 0.95 eV. The crossing between the spins wasn't calculated.", "If the spin changes on the way, to 3 unpaired electrons, the barrier in HSE06 could be as low as 0.78 eV. The crossing between the spins wasn't calculated."]}, "warnings_in_any_run_including_those_set_aside": {"cutoff_below_recommended": "The cutoff of 420 eV is below the recommended 500 eV.", "changed_orbitals": "An atom's p, d or f electrons moved to other orbitals or atoms between two SCF runs.", "neb_electronic_states": "The barrier may be based on energies from two different electronic states.", "barrier_in_doubt": "The path is highest at an end point, so it has no barrier, to the accuracy of force_tolerance.", "neb_end_point": "The last end point is at least 0.087 eV higher than another geometry on the same side of the energy maximum, so the barrier from this end point is underestimated.", "changed_spin": "The magnetic moment of an atom or the cell changed by 0.4 Bohr magnetons between two SCF runs.", "lost_moment": "An atom or the cell lost its initial magnetic moment."}, "run_times": ["a first look at one charge, with several r²SCAN relaxations side by side, in our DFT code (65 atoms): 2,668 s on 16 vCPUs (AMD EPYC).", "a stretch of the search, which is many r²SCAN relaxations and elastic bands, in our DFT code, 22 runs (65 atoms): 2,437 to 8,264 s each on 16 vCPUs (AMD EPYC).", "r²SCAN single point, in our DFT code, 10 runs (65 atoms): 35 to 124 s each on 16 vCPUs (AMD EPYC).", "a stretch of the search, which is many r²SCAN relaxations and elastic bands, in our DFT code, 7 runs (217 atoms): 6,581 to 12,720 s each on 32 vCPUs (AMD EPYC, Intel Xeon).", "r²SCAN single point, at the higher cutoff and on the finer mesh, in our DFT code, 7 runs (217 atoms): 409 to 762 s each on 32 vCPUs (AMD EPYC, Intel Xeon).", "relaxations in r²SCAN and then in HSE06, in our DFT code, 3 runs (65 atoms): 673 to 897 s each on 16 vCPUs (AMD EPYC).", "elastic bands in r²SCAN and then in HSE06, with their ends' relaxations, in our DFT code, 8 runs (65 atoms): 1,277 to 6,948 s each on 32 vCPUs (AMD EPYC, Intel Xeon).", "HSE06 single point, in our DFT code, 2 runs (65 atoms): 429 to 565 s each on 16 vCPUs (AMD EPYC).", "relaxations in r²SCAN and then in HSE06, in our DFT code (65 atoms): 496 s on 32 vCPUs (AMD EPYC)."]}